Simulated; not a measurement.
{"formula": "K2PbCdCl6", "space_group": "P4mm", "property": "band gap", "method": {"name": "HSE06, without phonons or spin–orbit coupling, but for the values that name the coupling", "program": "dft", "known_error": "In our tests on ten halides of Tl or Pb, HSE06 without spin–orbit coupling missed the measured gap by 0.3 eV on average, either way."}, "notes": ["The change that spin–orbit coupling makes to the gap is from HSE06 made self-consistent with it.", "In our tests on five halides of Tl or Pb, HSE06's gap with the coupling was 0.4 to 1.0 eV narrower than the measured one."], "values": {"band_gap_eV": 3.36, "gap_type": "indirect", "valence_top_at": "A", "conduction_bottom_at": "X", "least_direct_gap_eV": 4.09, "least_direct_gap_at": "A", "band_gap_with_spin_orbit_eV": 3.0, "least_direct_gap_with_spin_orbit_eV": 3.36}, "structure": {"cell": {"a": 7.513, "c": 5.637}, "sites": [["K", "2c", 0.5, 0, 0], ["Pb", "1a", 0, 0, 0.4109], ["Cd", "1b", 0.5, 0.5, 0.4219], ["Cl", "1a", 0, 0, 0.9057], ["Cl", "1b", 0.5, 0.5, 0.868], ["Cl", "4d", 0.2619, 0.2619, 0.3373]], "relaxed_in": "r²SCAN+rVV10", "starting_structure": "a calculated one from the Alexandria database"}, "ground_state": {"method": "r²SCAN+rVV10", "program": "dft", "energy_above_hull_meV_per_atom": 103, "band_gap_eV": 2.87, "band_gap_with_spin_orbit_eV": 2.58, "magnetic_order": "none"}, "run_times": {"this_property": ["HSE06 single point with band energies, 2 runs (10 atoms): 13 s (3×3×3 k-mesh, bands at 3 k-points) and 18 s (36 k-points, bands at 5 k-points) on 16 vCPUs (Intel Xeon).", "HSE06+SOC single point with band energies (10 atoms, 3×3×3 k-mesh, bands at 3 k-points): 1.9 min on 16 vCPUs (Intel Xeon).", "Together these used 38 vCPU-minutes."]}}